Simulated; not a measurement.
{"formula": "KEuMnO3", "space_group": "Cmcm", "property": "band gap", "method": {"name": "HSE06, without phonons or spin–orbit coupling", "program": "dft", "known_error": "In our tests on 44 magnetic insulators of 3d metals, HSE06 missed the measured gap, mostly an edge of absorption, by 0.7 eV on average, and was usually too wide."}, "notes": ["Whether the gap is direct is judged in the zone of the magnetic cell, which is twice as large as the crystal's primitive cell and folds its bands.", "HSE06 can hold up moments and open a false gap in a compound that is really a metal, as many with one d electron or a mixed valence are.", "HSE06 with spin–orbit coupling isn't set up here for magnets.", "Spin–orbit coupling, which is left out, splits a partly filled f shell, and may change this gap markedly.", "The remaining notes are on the crystal's structure and ground state.", "r²SCAN puts Eu's filled 4f levels too high, which narrows the gap of a compound of divalent Eu or closes it, and its volume can be 5% too small. It also binds trivalent Eu too weakly, by about 0.6 eV for each Eu atom beyond its usual error, in our test against measurement.", "r²SCAN+U can choose the wrong magnetic order, or give one to a crystal that really has none."], "caution": "The crystal's structure or ground state is in some doubt; see the notes after the results.", "structure": {"cell": {"a": 3.613, "b": 12.027, "c": 9.764}, "sites": [["K", "4c", 0, 0.2684, 0.25], ["Eu", "4a", 0, 0, 0], ["Mn", "4c", 0, 0.54, 0.25], ["O", "4c", 0, 0.9549, 0.25], ["O", "8f", 0, 0.3908, 0.5703]], "relaxed_in": "r²SCAN+U (U = 1.7 eV on Mn)", "starting_structure": "a calculated one from the Open Quantum Materials Database"}, "values": {"band_gap_eV": 1.72, "gap_type": "indirect, but nearly direct", "least_direct_gap_eV": 1.74, "band_gap_with_spin_orbit_eV": null, "sizes_of_the_largest_moments_within_atomic_spheres_μB": {"Eu": 5.94, "Mn": 3.78}}, "ground_state": {"method": "r²SCAN+U", "program": "dft", "energy_above_hull_meV_per_atom": 137, "band_gap_eV": 0.29, "magnetic_order": "antiferromagnetic"}, "notes_on_the_results": {"notes": ["The remaining notes are on the crystal's structure and ground state.", "Its Eu has a moment of about 6 μB, which marks it as trivalent, or nearly so. The real trivalent ion has no moment in its ground state, since its orbital moment, which is left out here, cancels its spin. r²SCAN+U also puts its one empty majority-spin 4f level at or just above the Fermi level, which closes any real gap or makes it far too narrow.", "In its magnetic order, a distortion strains the crystal by up to 0.3% and shifts atoms by up to 0.03 Å, which is averaged out in the structure that is given."]}, "run_times": {"this_property": ["HSE06 single point with band energies, 2 runs (24 atoms, 20 k-points, spin-polarised): 56 s (bands at 9 k-points) and 83 s (bands at 7 k-points) on 16 vCPUs."]}}